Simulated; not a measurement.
{"formula": "GaBF4", "space_group": "I-42m", "property": "electronic permittivity and Born charges", "method": {"name": "HSE06 perturbation theory, with the ions held, on the structure from r²SCAN", "program": "dft", "known_error": "In our tests of HSE06 on 19 crystals without moments, the electronic permittivity was typically 2% from the measured one, and at worst 35% too low."}, "notes": ["The indices and the reflectance, at normal incidence, hold well below the gap and above the vibrations, and the polarisability is by Clausius and Mossotti's relation. A single permittivity is a mean over directions, and the single index and the reflectance follow from the mean electronic permittivity. The principal indices are listed lowest first, and the birefringence is their spread.", "Tensors have x along a and y in the plane of a and b, and a Born tensor is that of the atom at its site's listed position, with a row for each direction of the field.", "The remaining notes are on the crystal's structure and ground state.", "The gap of a halide in r²SCAN is typically 25 to 35% too narrow, by our tests."], "caution": "Some of these results are doubtful; see the notes after them.", "values": {"electronic_permittivity": 2.21, "refractive_index": 1.49, "principal_refractive_indices": [1.48, 1.48, 1.503], "birefringence": 0.023, "reflectance_below_the_gap": 0.038, "electronic_polarisability_Å3_per_formula_unit": 6.32, "electronic_permittivity_tensor": [[2.19, 0, 0], [0, 2.19, 0], [0, 0, 2.26]], "born_charges_e": [{"site": "Ga", "mean": 1.69, "tensor": [[1.61, 0, 0], [0, 1.61, 0], [0, 0, 1.86]]}, {"site": "B", "mean": 2.44, "tensor": [[2.42, 0, 0], [0, 2.42, 0], [0, 0, 2.5]]}, {"site": "F", "mean": -1.03, "tensor": [[-1.01, -0.51, 0.06], [-0.51, -1.01, 0.06], [0.11, 0.11, -1.09]]}]}, "structure": {"cell": {"a": 5.218, "c": 6.757}, "sites": [["Ga", "2a", 0, 0, 0], ["B", "2b", 0, 0, 0.5], ["F", "8i", 0.1544, 0.1544, 0.3787]], "relaxed_in": "r²SCAN", "starting_structure": "a calculated one, made by putting other elements into a structure from the Materials Project or the Crystallography Open Database and relaxing it with the learned potential PET-OMat"}, "ground_state": {"method": "r²SCAN", "program": "dft", "energy_above_hull_meV_per_atom": 29, "magnetic_order": "none"}, "notes_on_the_results": {"notes": ["The structure's stability wasn't tested in HSE06. In r²SCAN a vibration at Γ is imaginary, at 41i cm⁻¹.", "The remaining notes are on the crystal's structure and ground state.", "Another structure of this formula, one built by analogy with a form of InBF₄, in space group Pnma, lies 18 meV per atom below the crystal."]}, "run_times": {"this_property": ["HSE06 single point (6 atoms, 3×3×3 k-mesh): 4 s on 16 vCPUs (Intel Xeon).", "HSE06 DFPT permittivity and Born charges with their ground state (6 atoms, 3×3×3 k-mesh, further k-points of its own for the field's response): 18 s on 16 vCPUs (Intel Xeon).", "Together these used 5.9 vCPU-minutes."]}}